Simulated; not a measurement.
{"formula": "LaCo5Ge3", "space_group": "Cmcm", "property": "magnetic ground state among collinear orders", "method": {"name": "r²SCAN", "program": "dft", "known_error": "On metals of V to Ni other than oxides and halides in our tests, it told rightly whether a magnet has a net moment or is an antiferromagnet in 82 of 96, made strong magnets' net moments 14% too large on average, and gave moments to 13 of 22 that have no magnetic order. Its competing phases and elements may have used any of our builds. Put on one zero, their energies agreed within 0.13 meV per atom in nine of ten, but about one magnetic run in fifty ended in another state."}, "notes": ["The moments are spins alone, and a site's is that within a sphere whose radius is about 0.4 of its atom's shortest bond.", "A label such as Co1 counts that element's sites, in the structure's order.", "r²SCAN puts the magnetic metals Cr, Fe and Co too low in energy beside many of their compounds, so one that has been made can seem unstable, most of all where that element is among its competing phases.", "Plain r²SCAN's moments in the antiferromagnetic metals that we tested were about right where the measured ones are large, but 1 to 2 μB too high where those are about 2 μB or less. Plain r²SCAN also gives moments, small or large, to many metals that have no magnetic order."], "caution": "Some of these results are doubtful; see the notes after them.", "values": {"magnetic_order": "antiferromagnetic", "kind_of_order_is_decided_in_this_method": false, "net_moment_μB_per_formula_unit": 0.0, "site_moments_μB": {"Co1": [1.82, -1.82], "Co2": [1.09, -1.09], "Co3": [1.49, -1.49]}, "list_of_orders": [{"order": "parallel spins", "energy_meV_per_magnetic_atom": 0}, {"order": "the ground state's order (spins opposed in none of the Co3–Co3 pairs at 2.36 Å, half of the Co1–Co3 pairs at 2.58 Å, half of the Co2–Co2 pairs at 2.92 Å, all of the Co3–Co3 pairs at 3.24 Å and all of the Co2–Co3 pairs at 4.15 Å)", "energy_meV_per_magnetic_atom": 11.1}, {"order": "spins opposed in none of the Co3–Co3 pairs at 2.36 Å, none of the Co1–Co3 pairs at 2.58 Å, all of the Co2–Co2 pairs at 2.92 Å, none of the Co3–Co3 pairs at 3.24 Å and all of the Co2–Co3 pairs at 4.15 Å", "energy_meV_per_magnetic_atom": 16.4}, {"order": "spins opposed in all of the Co3–Co3 pairs at 2.36 Å, none of the Co1–Co3 pairs at 2.58 Å, none of the Co2–Co2 pairs at 2.92 Å, none of the Co3–Co3 pairs at 3.24 Å and none of the Co2–Co3 pairs at 4.15 Å", "energy_meV_per_magnetic_atom": 72}]}, "structure": {"cell": {"a": 3.973, "b": 12.238, "c": 11.196}, "sites": [["La", "4c", 0, 0.1875, 0.25], ["Co", "4a", 0, 0, 0], ["Co", "8f", 0, 0.1847, 0.559], ["Co", "8f", 0, 0.4577, 0.1457], ["Ge", "4c", 0, 0.9008, 0.25], ["Ge", "8f", 0, 0.371, 0.5432]], "relaxed_in": "r²SCAN", "starting_structure": "a calculated one from the Alexandria database"}, "ground_state": {"method": "r²SCAN", "program": "dft", "energy_above_hull_meV_per_atom": 46}, "notes_on_the_results": {"notes": ["By their coarse meshes of k-points, the list's energies can be several meV off.", "The magnetic order is undecided, since the lowest states are too close to rank with confidence. One of them has a net moment of 6.4 μB per formula unit, and the values are for another. Spins are parallel out to 2.36 Å, and opposed in half of the Co1–Co3 pairs at 2.62 Å and in half of the Co2–Co3 pairs at 2.82 Å.", "This is the lowest state found from 27 collinear starts. The list's distances and energies, per Co, are from rougher runs with fewer k-points, on the structure relaxed from parallel spins. With the two compared states relaxed and with the full k-points, this state lies 0.4 meV per Co below parallel spins. The list leaves out further states, from +29 up.", "In its magnetic order, a distortion strains the crystal by up to 0.9% and shifts atoms by up to 0.01 Å, which is averaged out in the structure that is given."]}}